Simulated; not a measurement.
{"formula": "Zr8O3N", "space_group": "C2/m", "property": "surface energy and work function", "of": {"face": "(1 1 0)", "termination": "half a plane of O, with 2 Zr at 1.05 Å beneath it as cut"}, "method": {"name": "r²SCAN on a slab", "program": "dft", "known_error": "In our r²SCAN tests, work functions were 0.2 eV too low on average and up to 0.7 (37 faces of 16 crystals), and five elements' mean surface energies within 21% of measurement; compounds' are untested."}, "notes": ["The surface stress is rough: in our test on one face of a metal, it went from 0.8 to 1.9 N/m with the mesh and the thickness.", "The cut leaves half of one plane on each side, and a face that ends in a whole plane can have very different values.", "The cut breaks 36.0 Zr–Zr (3.20 to 3.34 Å) and 15.4 Zr–O (2.31 to 2.33 Å) bonds per nm², for the two new faces together.", "The slab is bare and stoichiometric. A learned potential (PET-OMat) chose its cut and starting positions, from which r²SCAN relaxed it. A reconstruction may have been missed, and no other thickness was tried."], "values": {"surface_energy_J_per_m2": 1.89, "work_function_eV": 3.99, "tensile_surface_stress_averaged_over_directions_N_per_m": 1.7, "outer_atoms_move_out_from_slab_middle_A": {"O": -0.28}}, "structure": {"cell": {"a": 10.375, "b": 6.577, "c": 7.695, "beta": 132.32}, "sites": [["Zr", "4i", 0.2101, 0, 0.672], ["Zr", "4i", 0.2961, 0, 0.3331], ["Zr", "8j", 0.043, 0.2539, 0.8349], ["O", "2a", 0, 0, 0], ["O", "4f", 0.25, 0.25, 0.5], ["N", "2b", 0, 0.5, 0]], "relaxed_in": "r²SCAN", "starting_structure": "a calculated one from the Alexandria database", "slab": {"atoms": 72, "thickness_A": 15.0, "surface_cell": {"a": 6.57, "b": 12.28, "gamma": 105.6}}}, "ground_state": {"method": "r²SCAN", "program": "dft", "energy_above_hull_meV_per_atom": 56, "magnetic_order": "none"}, "notes_on_the_results": {"notes": ["Another cut of this face gives 1.89 J/m², as the mean of its two sides."]}, "run_times": {"this_property": ["The learned potential PET-OMat, first guess at the structure, which DFT may not use (12 atoms): 32 s on 4 vCPUs (AMD EPYC).", "The learned potential PET-OMat, screening and relaxations of candidate slabs, 3 runs (at most 112 atoms): from 69 s (1 face) to 6.2 min (14 faces) on 16 vCPUs (AMD EPYC), summing to 8.6 min.", "r²SCAN relaxation in a fixed cell (36 atoms, 36 k-points, cell with vacuum, 6 steps): 6 s on one H100 GPU.", "r²SCAN relaxation in a fixed cell, 4 runs (cell with vacuum): from 33 s (24 atoms, 36 k-points, 8 steps) to 2.1 min (72 atoms, 18 k-points, 6 steps) on 16 vCPUs (AMD EPYC), summing to 4.9 min.", "r²SCAN single point, 7 runs: from 21 s (12 atoms, 972 k-points) to 2.6 min (72 atoms, 45 k-points, cell with vacuum) on 16 vCPUs (AMD EPYC), summing to 9.1 min.", "r²SCAN single point, 2 runs (12 atoms, 1,053 k-points): 1.8 to 3.0 min each on 4 vCPUs.", "Together these used 6.4 vCPU-hours and 6 s of an H100.", "These runs were for 5 cuts of its faces together."]}}